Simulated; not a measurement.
{"formula": "Ca2Mo3O8", "space_group": "P6_3mc", "property": "spontaneous polarisation and its reversal", "method": {"name": "r²SCAN+U (U = 2.7 eV on Mo), with a search for a non-polar structure from which the Berry phase could be followed, at 0 K", "program": "The DFT code, with our own scripts for that search", "known_error": "The error of these figures isn't known, since our tests against measurement counted no such run."}, "notes": ["References were sought only in the cell of the crystal's magnetic order. An antipolar order that needs a larger cell wasn't tried, and could lie far lower, even below the crystal.", "The remaining notes are on the crystal's structure and ground state.", "The gap in r²SCAN+U may be too narrow, but a U on Mo or W can also open a gap in a crystal that is really a metal.", "r²SCAN+U can choose the wrong magnetic order, or give one to a crystal that really has none."], "caution": "Some of these results are doubtful; see the notes after them.", "values": {"spontaneous_polarisation_μC_per_cm2": null, "switching_barrier_upper_bound_meV_per_atom": null, "polar_well_depth_upper_bound_meV_per_atom": null, "ideal_switching_field_upper_bound_MV_per_cm": null, "reference_energy_above_the_crystal_meV_per_atom": null, "reference_structure": {"space_group": "P-1", "cell": {"a": 6.201, "b": 6.206, "c": 10.519, "alpha": 79.08, "beta": 80.22, "gamma": 62.48}, "sites": [["Ca", "2i", 0.1722, 0.1626, 0.4672], ["Ca", "2i", 0.2445, 0.2461, 0.0404], ["Mo", "2i", 0.2044, 0.7142, 0.241], ["Mo", "2i", 0.2939, 0.787, 0.7608], ["Mo", "2i", 0.2957, 0.292, 0.7381], ["O", "2i", 0.0042, 0.9826, 0.6494], ["O", "2i", 0.0236, 0.4395, 0.6396], ["O", "2i", 0.1225, 0.1086, 0.861], ["O", "2i", 0.1387, 0.5714, 0.8561], ["O", "2i", 0.4066, 0.3895, 0.1565], ["O", "2i", 0.4395, 0.0099, 0.6379], ["O", "2i", 0.4493, 0.8596, 0.1418], ["O", "2i", 0.4742, 0.4798, 0.6562]]}}, "structure": {"cell": {"a": 6.361, "c": 10.209}, "sites": [["Ca", "2b", "1/3", "2/3", 0], ["Ca", "2b", "1/3", "2/3", 0.3851], ["Mo", "6c", 0.1645, 0.8355, 0.6684], ["O", "2a", 0, 0, 0.0657], ["O", "2b", "1/3", "2/3", 0.7774], ["O", "6c", 0.1623, 0.8377, 0.2522], ["O", "6c", 0.4732, 0.5268, 0.5577]], "relaxed_in": "r²SCAN+U (U = 2.7 eV on Mo)", "starting_structure": "a calculated one from the Alexandria database"}, "ground_state": {"method": "r²SCAN+U", "program": "dft", "energy_above_hull_meV_per_atom": 84, "magnetic_order": "antiferromagnetic"}, "notes_on_the_results": {"notes": ["No polarisation or barrier is given. The reference is a non-polar structure halfway to the reversed crystal, but its moments aren't the crystal's. Each atom is taken straight to a nearby place of its kind in the reversed copy, so routes on which a group turns far, and most on which layers slide, aren't tried.", "Relaxed with its symmetry held, the reference came out 18.4 meV per atom above the crystal. It is given with its own axes, origin and order of sites.", "With a U this crystal's electrons have several states, which weren't searched again in the reference. That could therefore lie lower, so its energy, the well's depth and the field aren't given as values. Where a reference slides back into the crystal, it is relaxed again from a symmetric filling of the orbitals, which can leave it tens of meV per atom too high.", "The remaining notes are on the crystal's structure and ground state.", "Another structure of this formula, one from the Materials Project in space group P-1, lies 36 meV per atom below the crystal.", "In its magnetic order, a distortion strains the crystal by up to 0.5% and shifts atoms by up to 0.03 Å, which is averaged out in the structure that is given.", "A U works against bonds between atoms of Mo or W, and favours moments in their place. In this crystal, atoms of Mo or W have moments, and their polyhedra share edges or faces. Not all such neighbours really bond. But if these do, their moments, their couplings and the gap may be false, and a form with shorter bonds may be more stable. An oxide may also seem much more stable than it is: of 36 with such moments, the U lowered the energy above the hull in 28, and by over 100 meV per atom in 11."]}, "run_times": {"this_property": ["r²SCAN+U relaxation, 6 runs (52 atoms, spin-polarised): from 33 s (12 k-points, 2 steps) to 3.5 min (16 k-points, 18 steps) on 16 vCPUs, summing to 9.1 min.", "r²SCAN+U single point, 3 runs (52 atoms, spin-polarised): from 35 s (48 k-points) to 13 min (60 k-points) on 16 vCPUs, summing to 14 min.", "r²SCAN+U single point with band energies, 2 runs (52 atoms, 60 k-points, spin-polarised): 2.5 min (bands at 40 k-points) and 9.8 min (bands at 80 k-points) on 16 vCPUs.", "Together these used 9.5 vCPU-hours."]}}